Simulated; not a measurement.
{"formula": "FePd14Zn", "space_group": "Amm2", "property": "magnetocrystalline anisotropy and orbital moments", "method": {"name": "r²SCAN with spin–orbit coupling, in the projected form, by second variation, summed by tetrahedra", "program": "dft", "known_error": "On 20 ferromagnetic metals in our tests, given their measured structures and orders, it had the measured easy direction for 16 and the anisotropy constant within a factor of two for 10, but another order can reverse its sign. r²SCAN has no unique form for spins that can tilt. On 60 random magnets with small cells, in the DFT code but with smearing, older PAW data and coarser k-meshes, the spin–orbit part in its multicollinear form, which we trust less, differed from the projected form's by a median of 21%, and had the other sign for 6. In the projected form, second variation came within 10% of self-consistent runs for 56 of the 58 of those that had both."}, "notes": ["The anisotropy is for 0 K, and includes the dipolar energy. We haven't tested the orbital moments against measurements.", "An element's sites are numbered as they come in the structure.", "The remaining notes are on the crystal's structure and ground state.", "r²SCAN puts the magnetic metals Cr, Fe and Co too low in energy beside many of their compounds, so one that has been made can seem unstable, most of all where that element is among its competing phases.", "r²SCAN can give a metal moments that are too large, or that the real one lacks, and can choose the wrong order."], "caution": "Some of these results are doubtful; see the notes after them.", "values": {"anisotropy_constant_MJ_per_m3": 0.016, "anisotropy_energy_meV_per_magnetic_atom": 0.023, "easy_axis": "a", "hard_axis": "c", "direction_is_clear_of_the_k_point_error": false, "spin_magnetisation_T": 0.37, "orbital_moments_μB": {"spins along a": {"Fe": 0.065, "Pd1": 0.043, "Pd2": 0.036, "Pd3": 0.038, "Pd4": 0.037, "Pd5": 0.033, "Pd6": 0.046, "Pd7": 0.034}, "spins along b": {"Fe": 0.067, "Pd1": 0.051, "Pd2": 0.027, "Pd3": 0.039, "Pd4": 0.039, "Pd5": 0.028, "Pd6": 0.045, "Pd7": 0.032}}}, "structure": {"cell": {"a": 8.951, "b": 5.573, "c": 9.454}, "sites": [["Fe", "2a", 0, 0, 0], ["Pd", "2b", 0.5, 0, 0.1592], ["Pd", "2b", 0.5, 0, 0.6583], ["Pd", "4c", 0.2475, 0, 0.8312], ["Pd", "4c", 0.2494, 0, 0.3314], ["Pd", "4d", 0, 0.2495, 0.2598], ["Pd", "4e", 0.5, 0.2497, 0.9103], ["Pd", "8f", 0.2369, 0.2489, 0.0784], ["Zn", "2a", 0, 0, 0.5043]], "relaxed_in": "r²SCAN", "starting_structure": "a calculated one from the Alexandria database"}, "ground_state": {"method": "r²SCAN", "program": "dft", "energy_above_hull_meV_per_atom": 42, "magnetic_order": "ferromagnetic"}, "notes_on_the_results": {"notes": ["Spin–orbit coupling is added to the collinear state by second variation. In r²SCAN the spin moments within atomic spheres are Fe 3.56, Pd1 0.33, Pd2 0.26, Pd3 0.30, Pd4 0.29, Pd5 0.29, Pd6 0.36, Pd7 0.29 μB. The magnetic atoms are taken to be those of Fe.", "The easiest direction comes out as a. Spins along b cost 0.023 meV per magnetic atom more, and along c, the hardest, 0.052. The barrier between the first two is K = 0.016 MJ/m³, to within about 0.073 from the k-points and how they are summed. K is too near its error, so which direction is easier isn't settled.", "In meV per magnetic atom, the energy along b less that along a is made of +0.113 from spin–orbit coupling in second variation with smearing, −0.093 from removing the smearing and +0.003 from the dipolar fields between the atoms (without a sample's shape). Half the change in each element's spin–orbit energy is Fe −0.224, Pd +0.317, Zn −0.007. That splits what two elements cause together equally between them, and would add up to the first part if second order were exact. The shares leave out what removing the smearing adds, so they are at best a rough guide to which element causes the anisotropy.", "Orbital moments are means over a site's atoms, projected on orthogonalised (Löwdin) atomic orbitals, in second variation, and positive where parallel to the atom's spin.", "The anisotropy field 2|K|/M would be 0.107 T and the hardness 0.38, but no field, magnetic hardness or energy product is given as a value, since K's sign isn't settled.", "The elements' parts nearly cancel, so second variation may be far off a self-consistent result.", "The dipolar part is summed over the spin density of the run without spin–orbit coupling. It leaves out each atom's field on itself, taking an atom to be all the points that lie nearest to it.", "In its projected form, r²SCAN sees the spin density only along the direction that is being tested, so a tilt of the spins away from that direction has no exchange field.", "The finest k-mesh has 4,860 points. The directions' energies are summed on it by tetrahedra, which have no smearing but converge more slowly with the k-mesh. The density, the spin and orbital moments and the elements' shares have a Gaussian smearing of 0.1 eV. The PAW data and the cutoff, of 561 eV, are the defaults of the DFT code."]}, "run_times": {"this_property": ["r²SCAN single point (16 atoms, 180 k-points, spin-polarised): 43 s on 8 vCPUs (Intel Xeon).", "NumPy and SciPy, dipolar sum over the spin density: 6 s on 8 vCPUs (Intel Xeon).", "r²SCAN single point with force-theorem magnetic anisotropy, continued from the converged state, 2 runs (16 atoms, 180 k-points, spin-polarised): 9.5 min (1,440-point k-mesh for the non-self-consistent bands) and 24 min (4,860-point k-mesh for the non-self-consistent bands) on 8 vCPUs (Intel Xeon).", "Together these used 4.6 vCPU-hours."]}}